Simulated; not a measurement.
{"material": "amorphous SiO₂/largely crystalline HfO₂ with an oxide layer of 50% La and 50% W, at 10.9×10¹⁴ cations/cm²", "family": "thinner and thicker dipole layers between amorphous silica and largely crystalline hafnia", "design": {"dopant": "W", "codopant": "La", "share": 50, "cations": 12}, "added_cations_1e14_per_cm2": {"La": 5.44, "W": 5.44}, "method": "Learned potentials made this structure. NEP89 quenched the two films, and PET-MAD relaxed them, and then, with every mass set to 25 u, melted the middle of the stack at 5000 K, held it at 3200 K for 4.5 ps, cooled it to 1400 K in 9 ps and then to 100 K, and relaxed it. r²SCAN at 500 eV (PAW, Γ point, dipole correction) then relaxed it for up to 12 steps, towards 0.12 eV/Å. Atoms tagged 0 stayed where the potentials put them, and those tagged 2 moved as one body. The undoped stacks' and crystalline oxides' values were calculated beforehand in the DFT code, with the same PAW files. A threshold shift is the vacuum step of a blank, which is the same stack with a layer of HfO₂, less this stack's. The blank's layer has as many cations as this one. What HSE06 adds to the blank is taken from a blank with eight. No cell was tested for whether bonds still join the silica to the hafnia.", "check_against_measurements": "At this dose the method failed its check. With La, Al and Y, mean shifts from the blank were 0.37 V off, where predicting no shift gives 0.29, though the three came out in the measured order. From the stack with no layer, which wasn't the check's zero, they were 0.20 V off. The measured values were interpolated or scaled from other doses, and the other elements and quantities are unchecked at this one. Measured with La alone, in other stacks: −55 mV for each 10¹⁴/cm² (Suarez-Segovia et al., IEEE Electron Device Letters), and −0.35 V from a cap of unknown dose (Sato et al., VLSI Symposium 2008). No measured shift was compared for W.", "limits": "There is no silicon channel, gate metal or fixed charge, and the layer was put at the interface by hand. The potentials have no explicit long-range electrostatics. PET-MAD's energies favour large dipoles more than r²SCAN's do, so it probably exaggerates differences between layers. The slab's free faces can set its gap. The melt's height is fixed by an assumed volume for each oxide, which the added thickness mostly repeats.", "note": "This is one small glass. Its step scatters from glass to glass by 0.6 to 1.2 V, depending on the layer, so only the mean of many is a prediction. A state's shares are as the DFT code divides it among the atoms, and another division would give other shares.", "zero_of_the_shifts": "The blank only adds HfO₂ to HfO₂, which should shift nothing, yet its vacuum step lies 0.41 ± 0.05 V from that of the stack with no layer, for an unknown cause. So the zero of these shifts is unsure by about that much, and those from the blank were mostly more negative than the measured ones.", "threshold_shift_of_all_cells_V": {"mean": -0.725, "standard_error": 0.071, "cells": 125, "mean_from_the_stack_with_no_layer": -0.318}, "r2SCAN": {"vacuum_step_hafnia_less_silica_eV": -2.526, "slab_gap_eV": 2.248, "highest_filled_state_shares": {"Si": 0.04, "O": 0.94, "Hf": 0.0, "La": 0.02, "W": 0.0}, "lowest_empty_state_shares": {"Si": 0.0, "O": 0.39, "Hf": 0.06, "La": 0.0, "W": 0.55}, "threshold_shift_V": 0.773, "largest_force_left_eV_per_angstrom": 0.098, "dopants": {"La": {"effective_coordination_number": 5.26, "oxygen_bond_angstrom": 2.416, "share_of_its_oxygens_on_Si": 0.26, "share_of_its_oxygens_on_Hf": 0.26}, "W": {"effective_coordination_number": 4.25, "oxygen_bond_angstrom": 1.82, "share_of_its_oxygens_on_Si": 0.04, "share_of_its_oxygens_on_Hf": 0.5}}, "Si_O_Si_bridges": 44, "oxygens_on_one_Si": 8, "O_O_bonds": 0}, "structure_from_the_learned_potentials": {"cell_angstrom": [10.5, 10.5, 32.0], "elements": "Si O O O O O O O O O Si O Si O O Si Si Si O O O O Si O O O O O Si O O Si O O O Si Si O O O O O O O O Si O Si O O Si Si Si O Si Si Si Si O O Si O O Si O O O Si O O Si O O O Hf Hf Hf O O Hf Hf O O O O Hf O O O Hf O O Hf O O O Hf O O Hf Hf Hf O Hf O O O O Hf O Hf O O O Hf Hf O O O O Hf O Hf O Hf O O O O Hf O O O O O O O Hf O O O O Hf Hf La La O W O O O W W O O W O O O O O La O La O O O O La O O O O W O O O La W O O O O", "tags": "101111111000101100001001001001001111110001001000101111111000110011000111211211111111222211121212121221211221222221112122212122121222112111211222111111111111111111111111111111111111111", "positions_angstrom": [[6.649, 4.338, 11.641], [1.604, 3.578, 8.603], [9.001, 1.682, 9.506], [0.274, 3.028, 10.88], [7.89, 5.364, 11.811], [8.138, 9.706, 9.827], [6.944, 0.143, 11.986], [5.907, 4.652, 10.224], [5.544, 9.142, 10.377], [5.848, 6.997, 8.966], [1.526, 3.075, 7.07], [8.261, 9.441, 5.338], [0.954, 9.578, 14.177], [1.726, 1.472, 7.004], [9.856, 7.08, 11.95], [0.594, 8.073, 11.678], [8.939, 3.014, 5.985], [4.393, 4.19, 7.012], [9.164, 0.213, 7.462], [5.529, 4.785, 5.953], [7.294, 1.606, 14.048], [5.599, 0.946, 6.167], [9.341, 0.075, 5.844], [1.56, 7.424, 20.994], [7.541, 5.536, 7.523], [2.897, 3.779, 6.406], [2.854, 3.07, 10.869], [0.413, 10.182, 5.582], [8.28, 0.438, 8.782], [1.996, 7.369, 12.02], [4.138, 5.215, 8.244], [7.196, 8.347, 5.971], [1.509, 5.315, 10.546], [7.443, 8.026, 11.735], [0.778, 0.569, 10.152], [10.072, 1.599, 10.692], [1.392, 9.667, 9.459], [5.65, 4.677, 12.872], [1.435, 9.415, 7.822], [3.192, 10.084, 5.934], [8.231, 4.339, 5.281], [0.564, 9.429, 12.573], [5.116, 2.912, 7.708], [6.744, 0.899, 8.497], [8.439, 6.756, 9.674], [7.1, 5.345, 5.963], [7.702, 2.66, 7.008], [7.386, 6.855, 8.467], [4.491, 0.987, 10.595], [7.171, 6.848, 5.283], [1.584, 3.736, 10.199], [4.949, 5.77, 9.529], [7.694, 1.486, 12.512], [7.184, 2.822, 11.703], [4.42, 10.138, 9.776], [8.41, 6.794, 11.3], [7.01, 9.393, 10.988], [1.708, 10.411, 6.566], [7.702, 8.119, 7.5], [9.097, 1.572, 5.193], [4.213, 4.315, 13.513], [4.129, 2.7, 13.688], [4.488, 10.1, 8.163], [6.295, 1.896, 7.305], [0.523, 8.479, 10.102], [9.007, 5.649, 14.513], [5.653, 8.899, 5.988], [4.717, 10.113, 6.554], [10.487, 3.394, 6.496], [3.944, 6.373, 10.617], [2.635, 6.006, 11.481], [2.883, 9.589, 10.099], [4.802, 5.978, 26.807], [0.155, 5.724, 19.422], [9.266, 4.408, 19.001], [6.241, 9.481, 25.28], [10.38, 2.496, 21.414], [6.508, 6.053, 23.17], [9.594, 2.762, 14.96], [8.009, 0.681, 22.654], [2.58, 7.638, 22.684], [4.429, 6.089, 19.981], [6.469, 2.468, 23.053], [8.982, 2.506, 22.914], [2.36, 5.98, 26.756], [0.99, 2.48, 25.275], [10.053, 9.48, 26.807], [5.126, 0.731, 24.989], [0.149, 2.908, 19.33], [5.078, 2.3, 21.488], [4.117, 0.147, 16.748], [10.375, 7.73, 24.992], [5.646, 9.456, 21.077], [5.127, 7.729, 24.993], [9.377, 7.656, 21.072], [10.376, 4.231, 24.991], [2.278, 2.931, 19.517], [2.36, 2.48, 26.748], [9.1, 9.542, 22.926], [8.906, 4.229, 26.384], [6.244, 2.48, 25.285], [7.786, 4.267, 22.711], [10.053, 5.98, 26.806], [8.108, 7.81, 22.683], [6.68, 0.899, 20.859], [5.126, 4.229, 24.992], [2.402, 0.728, 24.793], [4.108, 1.76, 19.497], [0.991, 5.981, 25.281], [2.36, 9.484, 26.753], [3.654, 4.228, 26.381], [7.611, 2.483, 26.763], [7.654, 4.226, 24.8], [7.551, 9.324, 19.585], [2.611, 4.114, 22.699], [0.004, 6.012, 21.431], [7.654, 0.735, 24.8], [9.12, 4.273, 21.094], [7.653, 7.73, 24.799], [4.801, 9.479, 26.804], [3.654, 0.728, 26.378], [9.037, 5.958, 22.95], [6.24, 5.979, 25.282], [4.285, 0.347, 21.815], [3.655, 7.728, 26.382], [7.611, 9.483, 26.753], [3.878, 5.79, 22.688], [2.404, 4.232, 24.794], [1.72, 9.461, 23.008], [8.905, 7.729, 26.383], [10.054, 2.478, 26.804], [10.375, 0.729, 24.989], [3.782, 2.457, 23.074], [1.194, 2.453, 23.156], [4.802, 2.477, 26.807], [8.149, 7.934, 17.116], [1.554, 1.257, 20.955], [2.522, 0.812, 22.695], [7.611, 5.981, 26.755], [6.578, 9.504, 22.958], [1.327, 5.969, 23.133], [2.403, 7.73, 24.798], [0.991, 9.48, 25.279], [8.906, 0.729, 26.383], [2.304, 6.898, 18.684], [2.915, 1.29, 12.117], [3.02, 5.038, 12.706], [7.326, 7.634, 18.62], [6.725, 0.822, 17.7], [2.073, 1.449, 18.065], [6.165, 4.412, 21.313], [3.579, 0.255, 18.416], [2.921, 4.387, 16.367], [5.68, 7.533, 18.158], [10.171, 9.818, 15.198], [8.712, 4.211, 15.467], [1.244, 4.152, 21.234], [4.919, 9.823, 19.28], [6.618, 7.45, 21.032], [2.425, 9.464, 18.932], [1.527, 8.183, 14.705], [5.626, 1.863, 15.554], [7.012, 3.866, 15.818], [10.374, 7.413, 16.009], [7.818, 5.929, 19.036], [2.084, 6.067, 16.518], [3.645, 3.658, 20.948], [4.344, 8.046, 21.825], [0.47, 1.261, 16.178], [9.291, 1.277, 12.082], [1.805, 0.464, 14.317], [7.936, 2.702, 19.109], [9.543, 4.702, 17.008], [7.833, 0.905, 19.042], [2.598, 4.454, 18.317], [1.699, 3.355, 15.683], [4.05, 5.003, 14.995], [0.114, 9.425, 19.98], [5.301, 6.1, 21.477], [9.374, 0.44, 18.263], [0.39, 8.116, 18.131], [4.232, 3.211, 16.842], [9.221, 0.862, 20.896]]}, "structure_after_r2SCAN": {"cell_angstrom": [10.5, 10.5, 32.0], "elements": "Si O O O O O O O O O Si O Si O O Si Si Si O O O O Si O O O O O Si O O Si O O O Si Si O O O O O O O O Si O Si O O Si Si Si O Si Si Si Si O O Si O O Si O O O Si O O Si O O O Hf Hf Hf O O Hf Hf O O O O Hf O O O Hf O O Hf O O O Hf O O Hf Hf Hf O Hf O O O O Hf O Hf O O O Hf Hf O O O O Hf O Hf O Hf O O O O Hf O O O O O O O Hf O O O O Hf Hf La La O W O O O W W O O W O O O O O La O La O O O O La O O O O W O O O La W O O O O", "tags": "101111111000101100001001001001001111110001001000101111111000110011000111211211111111222211121212121221211221222221112122212122121222112111211222111111111111111111111111111111111111111", "positions_angstrom": [[6.722, 4.36, 11.613], [1.604, 3.578, 8.603], [9.035, 1.686, 9.496], [0.424, 2.955, 10.909], [7.977, 5.366, 11.816], [8.158, 9.716, 9.839], [6.991, 0.158, 12.014], [5.979, 4.661, 10.196], [5.576, 9.144, 10.395], [5.848, 6.997, 8.966], [1.526, 3.075, 7.07], [8.261, 9.441, 5.338], [1.17, 9.678, 14.204], [1.726, 1.472, 7.004], [9.888, 7.11, 11.964], [0.648, 8.081, 11.731], [8.939, 3.014, 5.985], [4.393, 4.19, 7.012], [9.164, 0.213, 7.462], [5.529, 4.785, 5.953], [7.516, 1.646, 14.052], [5.599, 0.946, 6.167], [9.341, 0.075, 5.844], [2.125, 7.663, 21.201], [7.541, 5.536, 7.523], [2.897, 3.779, 6.406], [3.014, 3.203, 10.794], [0.413, 10.182, 5.582], [8.28, 0.438, 8.782], [2.032, 7.343, 12.085], [4.138, 5.215, 8.244], [7.196, 8.347, 5.971], [1.515, 5.311, 10.603], [7.474, 8.035, 11.749], [0.811, 0.54, 10.102], [10.142, 1.575, 10.65], [1.436, 9.642, 9.458], [5.718, 4.758, 12.821], [1.435, 9.415, 7.822], [3.192, 10.084, 5.934], [8.231, 4.339, 5.281], [0.623, 9.417, 12.671], [5.116, 2.912, 7.708], [6.744, 0.899, 8.497], [8.447, 6.77, 9.673], [7.1, 5.345, 5.963], [7.702, 2.66, 7.008], [7.386, 6.855, 8.467], [4.551, 0.981, 10.569], [7.171, 6.848, 5.283], [1.658, 3.753, 10.189], [4.966, 5.754, 9.529], [7.789, 1.497, 12.486], [7.22, 2.83, 11.711], [4.447, 10.119, 9.772], [8.451, 6.816, 11.299], [7.04, 9.406, 11.006], [1.708, 10.411, 6.566], [7.702, 8.119, 7.5], [9.097, 1.572, 5.193], [4.335, 4.405, 13.554], [4.305, 2.8, 13.817], [4.488, 10.1, 8.163], [6.295, 1.896, 7.305], [0.586, 8.472, 10.155], [9.557, 5.79, 14.695], [5.653, 8.899, 5.988], [4.717, 10.113, 6.554], [10.487, 3.394, 6.496], [3.97, 6.319, 10.652], [2.665, 5.977, 11.533], [2.926, 9.562, 10.095], [5.417, 6.228, 27.023], [0.701, 5.95, 19.618], [9.809, 4.624, 19.204], [6.856, 9.732, 25.497], [10.946, 2.735, 21.623], [7.096, 6.314, 23.388], [10.013, 2.846, 15.04], [8.584, 0.93, 22.858], [3.148, 7.885, 22.886], [4.982, 6.333, 20.206], [7.05, 2.716, 23.257], [9.565, 2.757, 23.144], [2.975, 6.23, 26.972], [1.605, 2.731, 25.491], [10.668, 9.73, 27.023], [5.741, 0.981, 25.205], [0.703, 3.151, 19.564], [5.632, 2.544, 21.693], [4.61, 0.359, 16.94], [10.99, 7.981, 25.209], [6.199, 9.701, 21.272], [5.742, 7.98, 25.21], [9.939, 7.907, 21.284], [10.991, 4.481, 25.207], [2.835, 3.186, 19.71], [2.975, 2.731, 26.965], [9.667, 9.789, 23.154], [9.521, 4.479, 26.6], [6.858, 2.73, 25.502], [8.376, 4.512, 22.92], [10.668, 6.23, 27.023], [8.681, 8.053, 22.888], [7.232, 1.144, 21.06], [5.741, 4.479, 25.209], [3.017, 0.978, 25.01], [4.634, 2.005, 19.695], [1.606, 6.231, 25.497], [2.975, 9.734, 26.97], [4.269, 4.478, 26.597], [8.226, 2.733, 26.979], [8.269, 4.476, 25.016], [8.092, 9.576, 19.787], [3.181, 4.364, 22.902], [0.571, 6.259, 21.625], [8.269, 0.986, 25.016], [9.677, 4.517, 21.312], [8.268, 7.98, 25.015], [5.416, 9.73, 27.021], [4.269, 0.979, 26.595], [9.625, 6.206, 23.167], [6.855, 6.229, 25.499], [4.854, 0.597, 22.037], [4.27, 7.979, 26.598], [8.226, 9.734, 26.97], [4.456, 6.039, 22.906], [3.019, 4.482, 25.011], [2.31, 9.708, 23.246], [9.52, 7.98, 26.599], [10.669, 2.729, 27.02], [10.99, 0.98, 25.205], [4.361, 2.708, 23.286], [1.781, 2.709, 23.377], [5.416, 2.728, 27.024], [8.652, 8.193, 17.294], [2.121, 1.497, 21.18], [3.098, 1.059, 22.902], [8.226, 6.231, 26.972], [7.157, 9.759, 23.161], [1.909, 6.216, 23.35], [3.018, 7.98, 25.015], [1.606, 9.73, 25.495], [9.522, 0.98, 26.6], [2.831, 7.134, 18.871], [3.105, 1.476, 12.13], [3.056, 5.032, 12.792], [7.864, 7.884, 18.812], [7.255, 1.124, 17.879], [2.591, 1.674, 18.281], [6.748, 4.677, 21.523], [4.089, 0.496, 18.615], [3.334, 4.602, 16.523], [6.212, 7.761, 18.38], [10.509, 9.94, 15.361], [9.186, 4.32, 15.575], [1.809, 4.405, 21.448], [5.446, 10.091, 19.503], [7.175, 7.69, 21.236], [2.964, 9.683, 19.13], [1.861, 8.348, 14.761], [6.005, 2.035, 15.623], [7.459, 4.015, 15.794], [10.84, 7.566, 16.183], [8.399, 6.19, 19.222], [2.533, 6.303, 16.716], [4.214, 3.912, 21.159], [4.91, 8.301, 22.056], [0.918, 1.359, 16.272], [9.361, 1.26, 12.041], [2.013, 0.574, 14.263], [8.468, 2.946, 19.369], [9.941, 4.693, 17.189], [8.342, 1.154, 19.234], [3.136, 4.697, 18.506], [2.049, 3.561, 15.973], [4.277, 5.17, 15.009], [0.65, 9.682, 20.135], [5.868, 6.34, 21.687], [9.893, 0.705, 18.449], [0.905, 8.359, 18.318], [4.686, 3.474, 16.945], [9.782, 1.11, 21.117]]}, "run_times": ["melt and quench of 2 cells with the learned potential PET-MAD, 64 runs (183 atoms): 2,870 to 6,989 s each on 4 vCPUs (AMD EPYC, Intel Xeon).", "r²SCAN relaxation, 127 runs (183 atoms): 169 to 1,057 s each on 16 vCPUs (AMD EPYC, Intel Xeon).", "HSE06 single point, 3 runs (183 atoms): 567 to 1,254 s each on 16 vCPUs (AMD EPYC, Intel Xeon)."]}